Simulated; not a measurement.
{"formula": "Sr3GaAl3", "space_group": "C2/m", "property": "electric field gradients and quadrupole couplings", "method": {"name": "r²SCAN", "program": "dft", "known_error": "In our tests on 74 crystals, 83 quadrupole couplings of various elements lay typically 10% from the measured ones, and within 25% four times in five, though small ones can be far off."}, "notes": ["The gradients are for atoms at rest. Vzz is the tensor's principal value of largest size. A coupling is the size of eQVzz/h, for the isotope's tabulated quadrupole moment Q (Stone, IAEA, INDC(NDS)-0833, 2021). A site's number counts its element's sites in the structure's order."], "caution": "Some of these results are doubtful; see the notes after them.", "values": {"sites": {"Sr1": {"Vzz_1e21_V_per_m2": 3.11, "asymmetry": 0.0, "isotope": "87Sr", "quadrupole_coupling_size_MHz": 23.0, "highest_NQR_line_MHz": 3.83}, "Sr2": {"Vzz_1e21_V_per_m2": 2.62, "asymmetry": 0.63, "isotope": "87Sr", "quadrupole_coupling_size_MHz": 19.3, "highest_NQR_line_MHz": 3.11}, "Sr3": {"Vzz_1e21_V_per_m2": 1.2, "asymmetry": 0.64, "isotope": "87Sr", "quadrupole_coupling_size_MHz": 8.87, "highest_NQR_line_MHz": 1.43}, "Ga": {"Vzz_1e21_V_per_m2": 3.65, "asymmetry": 0.29, "isotope": "69Ga", "quadrupole_coupling_size_MHz": 15.1, "highest_NQR_line_MHz": 7.65}, "Al1": {"Vzz_1e21_V_per_m2": -1.57, "asymmetry": 0.93, "Vzz_axis": "at 59° to its shortest bond (to Ga)", "isotope": "27Al", "quadrupole_coupling_size_MHz": 5.56, "highest_NQR_line_MHz": 1.49}, "Al2": {"Vzz_1e21_V_per_m2": 2.42, "asymmetry": 0.13, "Vzz_axis": "along b", "isotope": "27Al", "quadrupole_coupling_size_MHz": 8.57, "highest_NQR_line_MHz": 2.56}, "Al3": {"Vzz_1e21_V_per_m2": -1.59, "asymmetry": 0.96, "Vzz_axis": "at 78° to its shortest bond (to Ga)", "isotope": "27Al", "quadrupole_coupling_size_MHz": 5.64, "highest_NQR_line_MHz": 1.5}}}, "structure": {"cell": {"a": 12.368, "b": 4.396, "c": 15.952, "beta": 108.75}, "sites": [["Sr", "4i", 0.0126, 0, 0.3876], ["Sr", "4i", 0.1162, 0, 0.9228], ["Sr", "4i", 0.2424, 0, 0.234], ["Ga", "4i", 0.2851, 0, 0.6201], ["Al", "4i", 0.3119, 0, 0.462], ["Al", "4i", 0.4074, 0, 0.9226], ["Al", "4i", 0.4654, 0, 0.769]], "relaxed_in": "r²SCAN", "starting_structure": "a calculated one from the Alexandria database"}, "ground_state": {"method": "r²SCAN", "program": "dft", "energy_above_hull_meV_per_atom": 53, "magnetic_order": "none"}, "notes_on_the_results": {"notes": ["By Löwdin's projections, Al1's p orbital along the axis of Vzz holds 0.74 electrons, and the two across it 0.67 each on average; Al2's p orbital along the axis of Vzz holds 0.72 electrons, and the two across it 0.82 each on average; Al3's p orbital along the axis of Vzz holds 0.82 electrons, and the two across it 0.74 each on average. These counts move charge from anions to cations, so they compare only between sites with like neighbours, and to about 0.03 electron. In our tests an imbalance of under 0.2 electron followed the gradient poorly.", "At Sr1, Sr2, Sr3 and Ga, a coarser mesh of k-points may change the gradient by up to a quarter, or by 0.04 × 10²¹ V/m² where it is small.", "Where the asymmetry is near 1, Vzz's sign and axis say little."]}, "run_times": {"this_property": ["r²SCAN single point with electric field gradients, 2 runs (14 atoms): 15 s (240 k-points) and 30 s (540 k-points) on 16 vCPUs (Intel Xeon).", "r²SCAN single point (14 atoms, 240 k-points): 23 s on 16 vCPUs (Intel Xeon).", "Together these used 18 vCPU-minutes."]}}